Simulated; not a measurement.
{"formula": "MnIr8", "space_group": "I4/mmm", "property": "surface energy and work function", "of": {"face": "(1 0 0)", "termination": "half a plane of MnIr2, with 3 Ir at 1.35 Å beneath it as cut"}, "method": {"name": "r²SCAN on a slab", "program": "dft", "known_error": "In our r²SCAN tests on four faces of Fe and Ni, work functions were 0.25 to 1.0 eV too low, and Fe's mean surface energy matched measurement; other magnets' are untested."}, "notes": ["The slab was started in the crystal's magnetic order, and no other was tried at the face.", "The surface stress is rough: in our test on one face of a metal, it went from 0.8 to 1.9 N/m with the mesh and the thickness.", "The moments are sizes, for each element's outermost atoms, however deep those lie. Each is within a sphere whose radius is about 0.4 of its atom's shortest bond, so a change in that bond at the face changes the value by that alone.", "The cut leaves half of one plane on each side, and a face that ends in a whole plane can have very different values.", "The cut breaks 41.7 Ir–Ir (2.69 to 2.72 Å) and 16.0 Mn–Ir (2.70 to 2.71 Å) bonds per nm², for the two new faces together.", "The slab is bare and stoichiometric. A learned potential (PET-OMat) chose its cut and starting positions, from which r²SCAN relaxed it. A reconstruction may have been missed, and no other thickness was tried.", "The values leave out spin–orbit coupling.", "The remaining notes are on the crystal's structure and ground state.", "r²SCAN can give a metal moments that are too large, or that the real one lacks, and can choose the wrong order."], "structure": {"cell": {"a": 8.134, "c": 3.831}, "sites": [["Mn", "2a", 0, 0, 0], ["Ir", "8h", 0.3346, 0.3346, 0], ["Ir", "8i", 0.3329, 0, 0]], "relaxed_in": "r²SCAN", "starting_structure": "a calculated one from the Alexandria database", "slab": {"atoms": 54, "thickness_A": 12.2, "surface_cell": {"a": 7.66, "b": 8.13, "gamma": 90.0}}}, "values": {"surface_energy_J_per_m2": 2.9, "work_function_eV": 4.84, "tensile_surface_stress_averaged_over_directions_N_per_m": 2.6, "outer_atoms_move_out_from_slab_middle_A": {"Mn": -0.03, "Ir": -0.19}, "moment_within_spheres_of_topmost_atoms_μB": {"Mn": 4.07, "Ir": 0.24}, "their_moment_within_spheres_in_the_crystal_μB": {"Mn": 3.32, "Ir": 0.21}}, "ground_state": {"method": "r²SCAN", "program": "dft", "energy_above_hull_meV_per_atom": 26, "magnetic_order": "ferromagnetic"}, "notes_on_the_results": {"notes": ["Another cut of this face gives 2.91 J/m², as the mean of its two sides."]}, "run_times": {"this_property": ["The learned potential PET-OMat, first guess at the structure, which DFT may not use (9 atoms): 8 s on 4 vCPUs (Intel Xeon).", "The learned potential PET-OMat, screening and relaxations of candidate slabs, 3 runs (at most 96 atoms): from 28 s (1 face) to 2.3 min (12 faces) on 16 vCPUs, summing to 3.7 min.", "r²SCAN relaxation in a fixed cell, 4 runs (spin-polarised, cell with vacuum): from 53 s (18 atoms, 60 k-points, 5 steps) to 2.5 min (54 atoms, 25 k-points, 6 steps) on 16 vCPUs (AMD EPYC), summing to 6.1 min.", "r²SCAN single point, 7 runs (spin-polarised): from 58 s (18 atoms, 135 k-points, cell with vacuum) to 2.7 min (54 atoms, 56 k-points, cell with vacuum) on 16 vCPUs (AMD EPYC), summing to 11 min.", "r²SCAN single point (9 atoms, 1,470 k-points, spin-polarised): 3.4 min on 4 vCPUs (Intel Xeon 6975P-C).", "Together these used 5.8 vCPU-hours.", "These runs were for 4 cuts of its faces together."]}}